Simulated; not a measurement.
{"formula": "La3Y2ScTe6", "space_group": "C2/m", "property": "plasma frequency and Fermi velocity", "method": {"name": "r²SCAN+rVV10", "program": "The DFT code and BoltzTraP2 26.3.1", "known_error": "In our tests on 28 metals, its plasma frequencies missed the measured ones by 13% in the median and were mostly too high, most of all in the magnets Fe and FeSn, at 1.7 and 2.6 times the measured."}, "notes": ["BoltzTraP2 interpolated the bands from 10112 irreducible k-points. The sums over the Fermi surface are at 300 K, without spin–orbit coupling. The plasma frequency is Drude's, unscreened. All electrons are taken to have one mean free path λ, which isn't calculated. Correlations that make electrons heavier are left out."], "values": {"plasma_frequency_eV": 4.33, "rms_fermi_velocity_1e5_m_per_s": 5.81, "resistivity_times_mean_free_path_1e-16_ohm_m2": 16.2, "lowest_plasma_frequency_eV": 4.21, "highest_plasma_frequency_eV": 4.53, "resistivity_times_mean_free_path_along_best_axis_1e-16_ohm_m2": 15.0, "resistivity_times_mean_free_path_along_worst_axis_1e-16_ohm_m2": 17.0}, "structure": {"cell": {"a": 19.359, "b": 4.396, "c": 8.898, "beta": 104.31}, "sites": [["La", "2a", 0, 0, 0], ["La", "4i", 0.3301, 0, 0.6642], ["Y", "4i", 0.3337, 0, 0.1672], ["Sc", "2c", 0, 0, 0.5], ["Te", "4i", 0.1576, 0, 0.5899], ["Te", "4i", 0.1703, 0, 0.0741], ["Te", "4i", 0.498, 0, 0.2697]], "relaxed_in": "r²SCAN+rVV10", "starting_structure": "a calculated one from the Alexandria database"}, "ground_state": {"method": "r²SCAN+rVV10", "program": "dft", "energy_above_hull_meV_per_atom": 27, "magnetic_order": "none"}, "notes_on_the_results": {"notes": ["The plasma frequency is 4.53 eV at 22° from c, 4.25 along b and 4.21 at 10° from [101], with a root mean square of 4.33. On their own k-mesh, these sums have 0.65 states per eV and atom at the Fermi level.", "The resistivity times λ is 15.0 × 10⁻¹⁶ Ω m² at 26° from c, 16.9 along b and 17.0 at 14° from [101], with a harmonic mean of 16.2."]}, "run_times": {"this_property": ["r²SCAN+rVV10 single point with band energies, 19 runs (12 atoms, 135 k-points): from 17 s (bands at 69 k-points) to 1.7 min (bands at 1,444 k-points) on 16 vCPUs (AMD EPYC), summing to 19 min.", "BoltzTraP2, band interpolation and Boltzmann transport, 4 runs (12 atoms, 9 bands): from 3 s (69 irreducible k-points) to 6 s (1,171 irreducible k-points) on 4 vCPUs (AMD EPYC), summing to 16 s.", "BoltzTraP2, band interpolation and Boltzmann transport, 2 runs (12 atoms, 9 bands): 35 s (3,554 irreducible k-points) and 5.2 min (10,112 irreducible k-points) on 32 vCPUs (AMD EPYC).", "Together these used 8.2 vCPU-hours."]}}